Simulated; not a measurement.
{"formula": "TiPtGa", "space_group": "P6_3/mmc", "property": "surface energy and work function", "of": {"face": "(0 0 0 1)", "terminations": ["half a plane of Ti, with PtGa at 1.37 Å beneath it as cut", "half a plane of Ti, with PtGa at 1.41 Å beneath it as cut"]}, "method": {"name": "r²SCAN on a slab", "program": "dft", "known_error": "In our r²SCAN tests on four faces of Fe and Ni, work functions were 0.25 to 1.0 eV too low, and Fe's mean surface energy matched measurement; other magnets' are untested."}, "notes": ["Those differ slightly, which adds to the error of any difference between the runs, and can by itself fail a check.", "The surface stress is rough: in our test on one face of a metal, it went from 0.8 to 1.9 N/m with the mesh and the thickness.", "The moments are sizes, for each element's outermost atoms, however deep those lie. Each is within a sphere whose radius is about 0.4 of its atom's shortest bond, so a change in that bond at the face changes the value by that alone.", "The cut leaves half of one plane on each side, and a face that ends in a whole plane can have very different values.", "The cut breaks 18.2 Ti–Ga (2.87 to 2.89 Å), 18.2 Ti–Pt (2.87 to 2.89 Å), 12.1 Pt–Ga (2.78 Å) and 6.1 Ti–Ti (2.73 to 2.82 Å) bonds per nm², for the two new faces together.", "The slab's two sides differ, so its energy and stress are their means, and any pair of numbers is in the order of the terminations.", "The slab is bare and stoichiometric. A learned potential (PET-OMat) chose its cut and starting positions, from which r²SCAN relaxed it, with its middle held. A reconstruction may have been missed, and no other thickness was tried.", "The values leave out spin–orbit coupling.", "The remaining notes are on the crystal's structure and ground state.", "A real form can lie above another if it is made at high pressure or temperature. DFT can also misrank two forms, as r²SCAN puts rutile above anatase, and hcp Co above bcc."], "caution": "Some of these results are doubtful; see the notes after them.", "values": {"mean_surface_energy_J_per_m2": 1.4, "work_function_eV": [3.59, 3.59], "mean_tensile_surface_stress_averaged_over_directions_N_per_m": 0.7, "outer_atoms_move_out_from_slab_middle_A": [{"Ti": -0.39}, {"Ti": -0.43}], "moment_within_spheres_of_topmost_atoms_μB": [{"Ti": 0.62}, {"Ti": 0.61}], "their_moment_within_spheres_in_the_crystal_μB": [{"Ti": 0.42}, {"Ti": 0.42}]}, "structure": {"cell": {"a": 4.365, "c": 5.558}, "sites": [["Ti", "2a", 0, 0, 0], ["Pt", "2c", "1/3", "2/3", 0.25], ["Ga", "2d", "1/3", "2/3", 0.75]], "relaxed_in": "r²SCAN", "starting_structure": "a calculated one from the Materials Project", "slab": {"atoms": 24, "thickness_A": 11.1, "surface_cell": {"a": 4.36, "b": 7.56, "gamma": 90.0}}}, "ground_state": {"method": "r²SCAN", "program": "dft", "energy_above_hull_meV_per_atom": 17, "magnetic_order": "antiferromagnetic"}, "notes_on_the_results": {"notes": ["The slab was started in the crystal's magnetic order, and no other was tried, but the spins of some Ti atoms near a face turned over.", "Another cut of this face gives 1.47 J/m², as the mean of its two sides.", "The remaining notes are on the crystal's structure and ground state.", "The crystal lies 17 meV per atom above another structure of this formula, one built by analogy with a form of HfPtGa, in space group P-62c.", "DFT often gives a metal weak moments that the real one lacks, so this one's may not be real.", "In its magnetic order, a distortion shifts atoms by up to 0.02 Å, which is averaged out in the structure that is given."]}, "run_times": {"this_property": ["The learned potential PET-OMat, first guess at the structure, which DFT may not use (12 atoms): 8 s on 4 vCPUs (AMD EPYC).", "The learned potential PET-OMat, screening and relaxations of candidate slabs, 3 runs (at most 96 atoms): from 31 s (1 face) to 4.1 min (12 faces) on 16 vCPUs, summing to 5.2 min.", "r²SCAN relaxation in a fixed cell, 2 runs (spin-polarised, cell with vacuum, 5 steps): 25 s (12 atoms, 81 k-points) and 2.3 min (36 atoms, 36 k-points) on 16 vCPUs (AMD EPYC).", "r²SCAN single point, 8 runs (spin-polarised): from 26 s (12 atoms, 169 k-points, cell with vacuum) to 6.6 min (60 atoms, 39 k-points, cell with vacuum) on 16 vCPUs (AMD EPYC), summing to 20 min.", "r²SCAN relaxation in a fixed cell, 2 runs (spin-polarised, cell with vacuum, 5 steps): 8.4 min (24 atoms, 45 k-points) and 2.2 h (60 atoms, 18 k-points) on 16 vCPUs (AMD EPYC).", "Together these used 45 vCPU-hours.", "These runs were for 4 cuts of its faces together."]}}